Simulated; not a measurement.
{"formula": "Cs2YbCuCl6", "space_group": "Fm-3m", "property": "relaxed structure and formation energy", "method": {"name": "r²SCAN+rVV10", "program": "dft", "known_error": "On compounds with a large volume per atom in our tests, it missed measured formation enthalpies by 0.06 eV per atom and volumes by 1.7% on average. Its competing phases and elements may have used any of our builds. Put on one zero, their energies agreed within 0.13 meV per atom in nine of ten, but about one magnetic run in fifty ended in another state."}, "notes": ["A learned potential took the relaxation's first steps, and DFT finished it. No distortion of lower symmetry was looked for, except any that an order of spins or orbitals brings, so the crystal may be unstable against one.", "The values with spin–orbit coupling rest on a further run, with no atom moved and the spins started along c. All the others leave it out.", "The hull is built from a list of measured and predicted phases of these elements, in the same method. Most of those were relaxed by a learned potential and then loosely by DFT, which in a few left the potential's cell as it was.", "In our tests the cohesive energies of 22 transition metals missed by 0.4 eV per atom on average, and a compound carries its elements' errors in proportion.", "The states at the Fermi level are averaged over about 0.1 eV.", "The formation energy is relative to bcc Cs, fcc Yb, fcc Cu and Cl₂ molecules.", "Our list of phases has no other structure of this formula, so none was compared.", "r²SCAN+rVV10 can give a metal moments that are too large, or that the real one lacks, and can choose the wrong order."], "caution": "Some of these results are doubtful; see the notes after them.", "structure": {"cell": {"a": 10.256}, "sites": [["Cs", "8c", 0.25, 0.25, 0.25], ["Yb", "4a", 0, 0, 0], ["Cu", "4b", 0.5, 0.5, 0.5], ["Cl", "24e", 0.2561, 0, 0]], "relaxed_in": "r²SCAN+rVV10", "before_relaxation": {"source": "a guess, made by putting other elements into a known structure and scaling its cell", "space_group": "Fm-3m", "cell": {"a": 10.297}, "sites": [["Cs", "8c", 0.25, 0.25, 0.25], ["Yb", "4a", 0, 0, 0], ["Cu", "4b", 0.5, 0.5, 0.5], ["Cl", "24e", 0.2623, 0, 0]]}}, "values": {"formation_energy_eV_per_atom": -2.13, "energy_above_hull_meV_per_atom": 0, "cohesive_energy_eV_per_atom": 3.71, "band_gap_eV": 0.0, "states_at_fermi_level_per_eV_per_atom": 0.55, "unenhanced_sommerfeld_coefficient_mJ_per_K2_per_mol_of_atoms": 1.29, "density_g_per_cm3": 4.4, "volume_Å3_per_atom": 26.97, "magnetic_order": "ferromagnetic", "kind_of_order_is_decided_in_this_method": false, "net_moment_μB_per_formula_unit": 1.0, "formation_energy_with_spin_orbit_eV_per_atom": -2.137, "band_gap_with_spin_orbit_eV": 0.0, "states_at_fermi_level_with_spin_orbit_per_eV_per_atom": 0.57, "dimensions_of_bonding": 3, "is_polar": false, "nearest_neighbours_Å": {"Cu–Cl": 2.5, "Yb–Cl": 2.63, "Cs–Cl": 3.63}, "neighbours": {"Cs": "12 Cl at 3.63 Å [CsCl₁₂ cuboctahedron]", "Yb": "6 Cl at 2.63 Å [YbCl₆ octahedron]", "Cu": "6 Cl at 2.50 Å [CuCl₆ octahedron]", "Cl": "1 Cu at 2.50 Å, 1 Yb at 2.63 Å and 4 Cs at 3.63 Å"}, "lowest_mixture_of_other_formulas": [{"formula": "Cs2YbCl5", "space_group": "Pnma", "share_of_atoms": 0.444, "formation_energy_eV_per_atom": -2.465, "structure_is_by_analogy": true}, {"formula": "CsCu2Cl3", "space_group": "P-1", "share_of_atoms": 0.2, "formation_energy_eV_per_atom": -1.24, "structure_is_by_analogy": true}, {"formula": "CsYb2Cl6", "space_group": "P-31m", "share_of_atoms": 0.2, "formation_energy_eV_per_atom": -2.633, "structure_is_by_analogy": true}, {"formula": "Cs3Cu3Cl8", "space_group": "C2/c", "share_of_atoms": 0.156, "formation_energy_eV_per_atom": -1.496, "structure_is_by_analogy": true}], "energy_above_that_mixture_meV_per_atom": -27}, "notes_on_the_results": {"notes": ["Through its 6 Cl, Yb shares corners with 6 Cu. Through its 6 Cl, Cu shares corners with 6 Yb. That count leaves out Cs.", "The CsCu₂Cl₃ in the mixture lies 31 meV per atom below a measured form, which is in space group Cmcm (COD 7246301).", "r²SCAN binds trivalent Yb too weakly, by about 0.6 eV for each Yb atom beyond its usual error, and divalent YbCl₂ by 0.4, in our tests against measurement. It also puts Yb's filled 4f levels too high, which narrows the gap of a compound of divalent Yb or closes it. r²SCAN binds monovalent Cu in halides too weakly against divalent Cu and the metal, by 0.3 to 0.5 eV for each Cu atom in our tests against measurement. So it makes the real CuCl, CuBr and CuI unstable, and halides with less Cu too stable.", "The magnetic order is undecided, since the lowest states are too close to rank with confidence.", "A distortion to a lower symmetry strains the crystal by up to 0.2% and shifts atoms by up to 0.01 Å, which is averaged out in the structure that is given.", "With an open 4f shell on Yb, the crystal may really have a gap: in our tests r²SCAN left none in NaYbS₂, to which HSE06 gave 2.2 eV."]}, "run_times": {"relaxation_and_ground_state": ["The learned potential PET-MAD, first guess at the structure, which DFT may not use (10 atoms): 20 s on 4 vCPUs (Intel Xeon).", "r²SCAN+rVV10 single point, 7 runs (10 atoms, spin-polarised): from 35 s to 55 s (both of those: 4×4×4 k-mesh, light settings) on 4 vCPUs (Intel Xeon), summing to 5.3 min.", "r²SCAN+rVV10 single point, 6 runs (spin-polarised): from 13 s (10 atoms, 7×7×7 k-mesh) to 42 s (20 atoms, 64 k-points, light settings) on 16 vCPUs, summing to 2.6 min.", "r²SCAN+rVV10 relaxation, 2 runs (spin-polarised): 45 s (10 atoms, 5×5×5 k-mesh, 6 steps) and 2.2 min (20 atoms, 72 k-points, 9 steps) on 16 vCPUs (AMD EPYC).", "r²SCAN+rVV10 single point, 6 runs (10 atoms, light settings): from 9 s (5×5×5 k-mesh) to 18 s (5×5×5 k-mesh, spin-polarised) on 4 vCPUs (Intel Xeon), summing to 82 s.", "r²SCAN+rVV10 single point, 4 runs (20 atoms, spin-polarised): from 16 s to 40 s (both of those: 64 k-points, light settings) on 16 vCPUs, summing to 98 s.", "r²SCAN+rVV10 relaxation, 2 runs (10 atoms, spin-polarised): 8 s (175 k-points, 5 steps) and 17 s (7×7×7 k-mesh, 2 steps) on 16 vCPUs.", "r²SCAN+rVV10 single point with band energies, 3 runs (10 atoms, 7×7×7 k-mesh, spin-polarised): from 8 s (bands at 29 k-points) to 21 s (bands at 11 k-points) on 16 vCPUs, summing to 49 s.", "r²SCAN+rVV10 single point with density of states (10 atoms, 4×4×4 k-mesh, 8×8×8 k-mesh for the density of states, spin-polarised): 7 s on 16 vCPUs (AMD EPYC).", "r²SCAN+rVV10+SOC single point with density of states (10 atoms, 4×4×4 k-mesh, 8×8×8 k-mesh for the density of states): 29 s on 16 vCPUs (AMD EPYC).", "Together these used 2.9 vCPU-hours."]}}